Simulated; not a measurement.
{"formula": "SrYCu10", "space_group": "Pmmm", "property": "optical response and colour of a metal", "method": {"name": "r²SCAN", "program": "dft", "known_error": "In our tests on 21 metals, its reflectance near 633 nm missed the measured one by 4 percentage points in the median, but by 19 to 28 in copper, TiN and AuAl₂, and in an earlier test by 38 in VN."}, "notes": ["The spectrum is that of independent particles, without local fields or spin–orbit coupling. The free electrons' damping isn't calculated, but taken as 0.1 eV. The transitions between bands are smeared by 0.1 eV, and their lifetimes, which would smooth peaks and dips, are left out.", "A reflectance is a flat surface's at normal incidence, and the colour is that of its mirror reflection in daylight. They and ε are means over polarisations. The film is free-standing and has that mean ε, and the sunlight is AM1.5G. The sphere is far smaller than the wavelength, and a value for a range is a mean over photon energy.", "r²SCAN puts the filled d bands of Cu too high, so any transitions from them begin too low, in a true metal by some tenths of an eV.", "The lowest plasmon is taken as the first energy at which ε₁ rises through zero with an ε₂ under 2, or under 5 if that zero is sharp. The strongest peak of energy loss can lie far higher."], "values": {"unscreened_plasma_energy_of_free_electrons_eV": 5.32, "least_unscreened_plasma_energy_over_polarisations_eV": 3.89, "polarisation_of_plasmon_and_onset": "along a", "lowest_plasmon_eV": 7.52, "interband_onset_eV": null, "reflectance_percent": {"450 nm": 52, "550 nm": 59, "633 nm": 66, "650 nm": 68}, "permittivity_at_633_nm": {"ε1": -8.7, "ε2": 9.3}, "interband_ε2": {"0.5 eV": 84, "0.75 eV": 52, "1 eV": 28, "1.25 eV": 17, "1.5 eV": 11, "2 eV": 9.0, "3 eV": 8.2, "5 eV": 5.8}, "plasmonic_quality_−ε1/ε2_at_633_nm": 0.93, "colour_CIELAB": {"L*": 82, "a*": 3, "b*": 7, "C*": 8}, "sunlight_absorbed_by_an_opaque_piece_percent": 28, "daylight_through_a_10_nm_film_percent": 41, "width_of_hyperbolic_range_eV": 0.0, "absorption_of_a_small_sphere_in_water_um2_per_um3": {"400 to 700 nm": 27, "700 to 1350 nm": 3.4}, "mean_interband_ε2_from_800_to_2500_nm": 35}, "structure": {"cell": {"a": 4.002, "b": 5.115, "c": 8.846}, "sites": [["Sr", "1a", 0, 0, 0], ["Y", "1g", 0, 0.5, 0.5], ["Cu", "1d", 0.5, 0, 0.5], ["Cu", "1f", 0.5, 0.5, 0], ["Cu", "2q", 0, 0, 0.3394], ["Cu", "2r", 0, 0.5, 0.1745], ["Cu", "4v", 0.5, 0.2564, 0.2597]], "relaxed_in": "r²SCAN", "starting_structure": "a calculated one from the Alexandria database"}, "ground_state": {"method": "r²SCAN", "program": "dft", "energy_above_hull_meV_per_atom": 2, "magnetic_order": "none"}, "notes_on_the_results": {"notes": ["The free electrons' plasma energy is 5.32 eV (7.1 along a, 3.9 along b and 4.4 along c). The plasmon is given for light polarised along a, where the crystal conducts best. With the transitions between bands, the lowest plasmon lies at 7.52 eV, where that polarisation's ε₁ rises through zero and ε₂, with the free electrons' part, is 1.9. By axis, the lowest plasmons are: 7.52 eV along a, none under 8 eV along b and none under 8 eV along c.", "For light polarised along a, the ε₂ of the transitions between bands is already over 1 at 0.3 eV, the lowest energy that is looked at, so no onset is given. A clear window, in which it stays under 1 just above the plasmon, is looked for only where the plasmon lies under 5 eV.", "At 633 nm, by axis, ε is −12 + 7.6i along a, −7.0 + 10i along b and −7.3 + 10i along c. Depending on the polarisation, it reflects 75% along a, 61% along b and 61% along c, a contrast of 15 points by the unrounded values.", "The absorption of a small sphere of it in water has no strong, clear peak between 0.5 and 5 eV, but rises to 76 μm² per μm³ by 5 eV. The sphere's plasmon needs ε₁ near −3.5 and a small ε₂.", "From 7.53 eV to 8 eV, the highest that is looked at, ε₁ is negative for one polarisation and positive for another. But to count as hyperbolic it has to be larger in size than ε₂ in both, and no such range is 0.05 eV wide. Within that stretch it comes nearest at 7.99 eV, where ε is 0.20 + 1.9i along a, −0.76 + 2.3i along b and −0.50 + 2.3i along c."]}, "run_times": {"this_property": ["r²SCAN single point with independent-particle optics (12 atoms, 336 k-points, 168-point k-mesh for the optics, 174 bands, k·p interpolation between the k-points): 57 s on 16 vCPUs (Intel Xeon)."]}}